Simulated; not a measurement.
{"formula": "Zr3Sn4Sb2", "space_group": "C2", "property": "Mössbauer parameters", "of": {"nucleus": "119Sn"}, "method": {"name": "r²SCAN", "program": "dft", "known_error": "In our tests its isomer shifts missed 27 measured ones by 0.12 mm/s on average, and its splittings were typically a quarter off, and too large for tin(II)."}, "notes": ["The parameters are for atoms at rest. Velocities are for the γ ray of 23.87 keV. The splitting has the sign of eQVzz, for the excited level's tabulated quadrupole moment Q of −132 mb (Stone, IAEA, INDC(NDS)-0833, 2021). A site's number counts its element's sites in the structure's order.", "The isomer shift is against CaSnO₃ or SnO₂, from the density at the nucleus by a straight line that is fitted to the measured shifts of 27 sites. How well it ranks similar crystals hasn't been tested.", "Spin–orbit coupling is left out, which can move the gradients at and beside Sn and Sb. In our tests it moved some heavy elements' by next to nothing, and Bi's in Bi₂Se₃ by over half.", "Where the asymmetry is near 1, the signs and Vzz's axis say little."], "values": {"sites": {"Sn1": {"isomer_shift_mm_per_s": 2.0, "quadrupole_splitting_mm_per_s": 0.97, "Vzz_1e21_V_per_m2": -10.5, "asymmetry": 0.84, "Vzz_axis": "at 63° to its shortest bond (to Sn)"}, "Sn2": {"isomer_shift_mm_per_s": 2.07, "quadrupole_splitting_mm_per_s": 1.38, "Vzz_1e21_V_per_m2": -14.5, "asymmetry": 0.96, "Vzz_axis": "at 19° to its shortest bond (to Zr)"}, "Sn3": {"isomer_shift_mm_per_s": 2.09, "quadrupole_splitting_mm_per_s": 1.36, "Vzz_1e21_V_per_m2": -15.7, "asymmetry": 0.51, "Vzz_axis": "at 69° to its shortest bond (to Sn)"}}, "mean_isomer_shift_mm_per_s": 2.06}, "structure": {"cell": {"a": 5.56, "b": 9.654, "c": 7.633, "beta": 90.4}, "sites": [["Zr", "2a", 0, 0, 0], ["Zr", "4c", 0.2428, 0.2418, 0.6623], ["Sn", "2a", 0, 0.331, 0], ["Sn", "2a", 0, 0.6678, 0], ["Sn", "4c", 0.2458, 0.9086, 0.6695], ["Sb", "4c", 0.2454, 0.5751, 0.6673]], "relaxed_in": "r²SCAN", "starting_structure": "a calculated one from the Materials Project"}, "ground_state": {"method": "r²SCAN", "program": "dft", "energy_above_hull_meV_per_atom": 20, "magnetic_order": "none"}, "notes_on_the_results": {"notes": ["By Löwdin's projections, Sn1's valence shell holds 1.40 s and 2.76 p electrons, of which the p orbital along the axis of Vzz holds 0.99 electrons, and the two across it 0.88 each on average; Sn2's valence shell holds 1.44 s and 2.68 p electrons, of which the p orbital along the axis of Vzz holds 1.00 electrons, and the two across it 0.84 each on average; Sn3's valence shell holds 1.45 s and 2.72 p electrons, of which the p orbital along the axis of Vzz holds 1.02 electrons, and the two across it 0.85 each on average. These counts move charge from anions to cations, so they compare only between sites with like neighbours, and to about 0.03 electron. In our tests an imbalance of under 0.2 electron followed the gradient poorly. In a few test crystals an s electron was worth about +3.6 mm/s of shift, and a p electron −0.4."]}, "run_times": {"this_property": ["r²SCAN single point with electric field gradients, 2 runs (9 atoms): 28 s (1,008 k-points) and 47 s (1,920 k-points) on 16 vCPUs (AMD EPYC).", "r²SCAN single point (9 atoms, 486 k-points): 23 s on 16 vCPUs (AMD EPYC).", "Together these used 26 vCPU-minutes."]}}